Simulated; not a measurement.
{"property": "binding of a point defect to a dislocation", "host": "Si", "host_structure": "diamond-cubic", "dislocation": "perfect screw dislocation", "burgers_vector": "1/2⟨110⟩, 3.85 Å long", "line": "⟨110⟩", "form": "glide set, reconstructed with a double period, which in r²SCAN lies 0.08 eV/Å above the lowest form found", "defect": "Au in place of Si", "series": ["Substitutes for Si, and its vacancy, at the perfect screw dislocation (glide set) in Si, by defect", "Au in place of Si at the dislocations of Si, by dislocation", "Substitutional Au at the perfect screw dislocation (glide set) in diamond-cubic elements, by host"], "definition": "The defect's energy in the perfect crystal less that at its best place found at the core, each over the same cell without it, so that a positive value means attraction. The defect is defined by the atoms added and removed, and may take any shape. The main value has the Fermi level at the middle of each method's own gap, and on each side the charge that HSE06 makes stable there, among those found. The cores' own bands keep their filling.", "cell": "A periodic cell of 576 atoms, 15.4 Å long along the line, has two straight dislocations of opposite sign. Each lies 19 Å from the nearest other, and the cell was strained to cancel its mean stress, except along the line. They were begun undissociated, and the cell is too small for widely split partials. One dislocation takes the defect.", "method": "Plane-wave PAW DFT in our DFT code, at 0 K, with no vibrations or spin–orbit coupling. Every run has a cutoff of 330 eV (the middle of its fade, and below the program's default for many elements) and Gaussian smearing of 0.01 eV. r²SCAN relaxed the structures, at its own lattice. The values in HSE06 and a dielectric-dependent r²SCAN hybrid (8.5% exact exchange, which is 1/ε∞ in r²SCAN) are single points on those. Each supercell's energy follows our DFT code's search for lower electronic states, magnetic ones included. The reference is a perfect supercell of 576 atoms with the same length along the line. Forces are under 0.02 eV/Å, at the k-point (¼, ¼, ¼). Charged cells have Kumagai and Oba's correction, with r²SCAN's static permittivity (a mean of 11.7), and the two cells are aligned by the potential at the atoms farthest from the cores. A charge counts only where our own test finds its carriers bound to the defect, and not spread through the cell or along a core. A carrier that only a hybrid's own relaxation would trap is missed.", "search": "At the core the learned potential PET-MAD made 63 relaxations, from unlike sites and from random leaps. At each charge of the main search another learned potential relaxed 43 starts. DFT relaxed 16 structures: the lowest of those and some sites picked for their strain or bonding, and at other charges its own lowest and some with a bond opened. The perfect crystal was searched likewise, with 11 in DFT.", "known_errors": "This kind of calculation missed its small check against measurements. In Si, r²SCAN binds neutral O 44% and neutral B 90% more strongly than measured, and neutral Au 53% more weakly, though measurements average over sites. A weaker check of sites, mostly against images of nitride alloys, passed with 9 of 10: in eight cases in GaN, AlN and diamond (four from one experiment) r²SCAN puts the solute on the observed side of the core, as its size alone would, and in GaN it picks the dislocation that gathers more Al, but not the one that gathers more Mg. Binding energies in other hosts, and the charge levels, are unchecked. In 15 repeats, a cell with 1.8 times the atoms changed r²SCAN's binding by 0.025 eV (3%) on average, and by up to 0.08 eV (20%) for a charged dopant in GaAs. In 5, a longer line changed it by 0.016 eV (1%) on average. In 29 random cases, two searches from different seeds, one twice as wide and neither with exchanges of atoms, gave main values within 0.05 eV in 25. For a vacancy and an interstitial in SiC they differed by 0.6 and 0.7 eV (19 and 66%). In 6 cases the energy at some charge differed by over 0.1 eV, so the other charges and the levels are less sure. On 67 bindings in 14 semiconductors, r²SCAN in VASP differed by 0.024 eV (2%) on average, and at most by 0.18 eV (43%), for Cu in InP. That leaves out five in which VASP ended in another spin state, and those in which it gave no value. In 58 tests of r²SCAN, PBEsol and RPBE on small cells, these settings gave forces within 0.5% of those at 600 eV with the default cores.", "charge": {"at_the_core": 0, "in_the_perfect_crystal": 0}, "binding_energy_eV": {"r²SCAN": 1.57, "HSE06": 1.69, "dielectric-dependent r²SCAN hybrid": 1.6}, "agreement": "All find attraction. They span 0.12 eV, or 7% of their mean size.", "by_charge": {"+3": {"r²SCAN at the core": "leaves holes in a band", "r²SCAN in the perfect crystal": "4 Si at 2.43–2.44 Å, 0.0 μB, and metastable, as freeing carriers to a band gains 0.34 eV"}, "+2": {"r²SCAN at the core": "not calculated", "r²SCAN in the perfect crystal": "4 Si at 2.43–2.44 Å, 1.0 μB, and metastable, as freeing carriers to a band gains 0.12 eV"}, "+1": {"r²SCAN at the core": "4 Si at 2.44–2.48 Å, 0.0 μB", "r²SCAN in the perfect crystal": "4 Si at 2.42 Å, 0.0 μB", "binding_eV": {"r²SCAN": 1.63, "HSE06": 1.81}}, "0": {"r²SCAN at the core": "4 Si at 2.42–2.47 Å, 1.0 μB", "r²SCAN in the perfect crystal": "4 Si at 2.42 Å, 3.0 μB", "binding_eV": {"r²SCAN": 1.57, "HSE06": 1.69}}, "−1": {"r²SCAN at the core": "4 Si at 2.39–2.46 Å, 0.0 μB", "r²SCAN in the perfect crystal": "4 Si at 2.39 Å, 0.0 μB", "binding_eV": {"r²SCAN": 1.64, "HSE06": 1.72}}, "−2": {"r²SCAN at the core": "not calculated", "r²SCAN in the perfect crystal": "4 Si at 2.37 Å, 1.0 μB, and metastable, as freeing carriers to a band gains 0.17 eV"}}, "charge_levels": {"about": "Transitions between the charges that count, in eV above the perfect crystal's valence edge, so with no shallow, hydrogen-like ones. HSE06 has only the charges that r²SCAN makes stable in or near its gap, at the core or in the crystal. The core's are given only within the window in which the clean core stays neutral, as judged by the clean array's bands and by opening a bond to trap two carriers.", "r²SCAN": {"crystal's_gap": 0.77, "in_the_perfect_crystal": {"+1/0": 0.14, "0/−1": 0.5}, "window": [0.21, 0.57], "at_the_core": {"0/−1": 0.43}, "binding_eV_with_the_Fermi_level_at_the_window's_ends": [1.57, 1.64]}, "HSE06": {"crystal's_gap": 1.15, "in_the_perfect_crystal": {"+1/0": 0.26, "0/−1": 0.67}, "window": [0.22, 0.95], "at_the_core": {"+1/0": 0.38, "0/−1": 0.64}, "binding_eV_with_the_Fermi_level_at_the_window's_ends": [1.81, 1.72]}}, "by_place": {"about": "r²SCAN's binding at each unlike place that it relaxed, with the charge −1 there and in the perfect crystal.", "columns": ["x from the core's middle (Å)", "y", "the clean site's volume (% over the crystal's)", "nearest atoms", "binding (eV)"], "rows": [[-2.8, -0.3, 4.8, "4 Si at 2.39–2.46 Å", 1.64], [0.6, -2.8, 4.9, "4 Si at 2.39–2.46 Å", 1.62], [2.7, 2.6, 1.9, "4 Si at 2.37–2.45 Å", 1.23], [0.6, -0.5, 4.5, "4 Si at 2.38–2.51 Å", 1.09], [0.8, -0.5, 4.7, "4 Si at 2.41–2.49 Å", 1.05], [-4.1, 0.5, -3.7, "4 Si at 2.38–2.43 Å", 0.61], [-9.3, -9.8, 0.1, "4 Si at 2.39 Å", 0.09, "between the dislocations"]]}, "structures_in_r²SCAN": {"about": "Of the main states. Atoms are given in Å from the guest, with z along the line, and at the core y normal to {111}. The crystal's nearest neighbours are 2.36 Å apart. A Löwdin charge depends on its basis, and suits only a comparison of the two places.", "clean_core": {"period_ang": 7.7, "in_7.70_ang_of_line": {"rings_of_3_4_5_or_7_atoms": {"5": 4, "7": 8}, "atoms_without_their_four_usual_neighbours": {}}, "shortest_and_longest_bonds_ang": {"Si–Si": [2.29, 2.52]}, "least_and_greatest_bond_angle_deg": [92, 126]}, "at_the_core": {"ang_from_the_core's_middle": 2.8, "clean_site's_Voronoi_volume_percent_over_the_crystal's": 4.8, "clean_site's_neighbours": {"Si": 4}, "electron's_potential_energy_at_the_clean_site_over_the_far_atoms'_eV": -0.12, "nearest_atoms": "4 Si at 2.42–2.47 Å", "ang_off_its_site": 0.05, "host_atoms_that_moved_over_0.3_bonds": 0, "Lowdin_charge_e": 0.66, "moment_added_to_the_cell_muB": 1.0, "guest's_Hirshfeld_moment_muB": 0.12, "atoms": ["Au 0.00 0.00 0.00", "Si -1.22 0.64 1.99", "Si -1.19 0.97 -1.90", "Si 0.09 -2.31 0.87", "Si 2.01 0.90 -1.13", "Si 1.20 -3.04 -1.03", "Si 3.51 -0.17 0.37", "Si -1.21 3.02 1.61", "Si -0.13 0.04 -3.73", "Si -3.35 0.03 -1.73", "Si -2.13 -3.11 0.60", "Si 0.06 -2.28 -3.12", "Si 2.10 3.19 -0.69", "Si -0.17 -0.05 4.02", "Si -3.44 -0.04 2.11", "Si -1.24 3.27 -2.25", "Si 1.00 3.81 1.37", "Si 2.01 0.93 -3.57", "Si 3.44 -2.40 -0.47", "Si -3.26 -2.32 -1.40"]}, "in_the_perfect_crystal": {"nearest_atoms": "4 Si at 2.42 Å", "ang_off_its_site": 0.0, "host_atoms_that_moved_over_0.3_bonds": 0, "Lowdin_charge_e": 0.69, "moment_added_to_the_cell_muB": 3.0, "guest's_Hirshfeld_moment_muB": 0.56, "relaxation_volume_from_the_cell's_pressure_ang3": 3.2, "atoms": ["Au 0.00 0.00 0.00", "Si 1.14 -0.81 1.97", "Si 0.00 2.42 0.00", "Si 1.14 -0.81 -1.98", "Si -2.28 -0.81 0.00", "Si 0.00 0.00 3.85", "Si 0.00 0.00 -3.86", "Si -1.11 3.15 1.93", "Si 2.23 3.15 0.00", "Si -3.34 0.00 1.93", "Si 3.34 0.00 -1.93", "Si 3.34 0.00 1.93", "Si -2.23 -3.15 0.00", "Si 1.12 -3.15 1.93", "Si -1.11 3.15 -1.93", "Si -3.34 0.00 -1.93", "Si 1.12 -3.15 -1.93"]}}, "run_times": ["r²SCAN relaxation of the host alone in the dipole's cell, with a search for lower electronic states, in our DFT code (576 atoms): 301 s on 32 vCPUs (AMD EPYC).", "a search of a defect's sites and shapes, with the learned potential PET-MAD, 2 runs (576 atoms): 183 to 234 s each on 16 vCPUs (AMD EPYC).", "r²SCAN relaxation of the defect in the dipole's cell, with a search for lower electronic states, in our DFT code, 16 runs (576 atoms): 34 to 90 s each on one H100.", "relaxations with a learned potential, and not DFT, 10 runs (576 atoms): 6 to 10 s each on one shared H100.", "HSE06 single point of the defect in the dipole's cell, with a search for lower electronic states, in our DFT code, 3 runs (576 atoms): 53 to 54 s each on one H100.", "HSE06 single point of the host alone in the dipole's cell, with a search for lower electronic states, in our DFT code (576 atoms): 44 s on one H200.", "r²SCAN relaxation of carriers that the clean core traps, in the dipole's cell, with a search for lower electronic states, in our DFT code, 2 runs (576 atoms): 362 to 719 s each on 32 vCPUs (AMD EPYC).", "dielectric-dependent r²SCAN hybrid single point of the defect in the dipole's cell, with a search for lower electronic states, in our DFT code (576 atoms): 70 s on one H100.", "dielectric-dependent r²SCAN hybrid single point of the host alone in the dipole's cell, with a search for lower electronic states, in our DFT code (576 atoms): 59 s on one H200.", "r²SCAN relaxation of the host alone in the perfect supercell, with a search for lower electronic states, in our DFT code (576 atoms): 321 s on 32 vCPUs (AMD EPYC).", "r²SCAN relaxation of the defect in the perfect supercell, with a search for lower electronic states, in our DFT code, 9 runs (576 atoms): 715 to 1,424 s each on 32 vCPUs (AMD EPYC).", "r²SCAN relaxation of the defect in the perfect supercell, with a search for lower electronic states, in our DFT code, 2 runs (576 atoms): 53 to 56 s each on one H100.", "HSE06 single point of the defect in the perfect supercell, with a search for lower electronic states, in our DFT code, 3 runs (576 atoms): 54 to 78 s each on one H100.", "HSE06 single point of the host alone in the perfect supercell, with a search for lower electronic states, in our DFT code (576 atoms): 47 s on one H100.", "HSE06 single point of the defect in the perfect supercell, with a search for lower electronic states, in our DFT code, 3 runs (576 atoms): 53 to 64 s each on one H200.", "dielectric-dependent r²SCAN hybrid single point of the defect in the perfect supercell, with a search for lower electronic states, in our DFT code (576 atoms): 96 s on one H200.", "dielectric-dependent r²SCAN hybrid single point of the host alone in the perfect supercell, with a search for lower electronic states, in our DFT code (576 atoms): 56 s on one H200."]}